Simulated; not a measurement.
{"formula": "Y5Ru", "space_group": "C2/m", "property": "Mössbauer parameters", "of": {"nucleus": "99Ru"}, "method": {"name": "r²SCAN", "program": "dft", "known_error": "In our tests its isomer shifts missed 11 measured ones by 0.06 mm/s on average, of a range of 1.9."}, "notes": ["The parameters are for atoms at rest. Velocities are for the γ ray of 89.4 keV. The coupling is eQVzz, for the excited level's tabulated quadrupole moment Q of +231 mb (Stone, IAEA, INDC(NDS)-0833, 2021).", "The hyperfine field rests on the calculated magnetic order, leaves out its orbital and dipolar parts, which can be as large, and isn't given as a value. In our tests on two oxides, with parallel spins, it was 0.9 and 2.9 times the measured one.", "The isomer shift is against Ru metal, from the density at the nucleus by a straight line that is fitted to the measured shifts of 11 sites. Four of those are complex ions, which we calculated in salts of our own choice. We haven't compared this nucleus's calculated couplings with measured ones.", "The gradients are those of the magnetic state, whose order, uneven filling of the orbitals or slight distortion can give a site a gradient or an asymmetry that the structure's symmetry forbids.", "A range runs over a site's atoms, which the magnetic state makes differ."], "caution": "The crystal's structure or ground state is in some doubt; see the notes after the results.", "values": {"sites": {"Ru": {"isomer_shift_mm_per_s": -0.02, "quadrupole_coupling_mm_per_s": {"from": -0.44, "to": -0.41}, "Vzz_1e21_V_per_m2": {"from": -5.66, "to": -5.35}, "asymmetry": {"from": 0.46, "to": 0.5}, "contact_hyperfine_field_T": null}}}, "structure": {"cell": {"a": 12.294, "b": 3.56, "c": 8.544, "beta": 111.81}, "sites": [["Y", "2a", 0, 0, 0], ["Y", "4i", 0.3368, 0, 0.216], ["Y", "4i", 0.3702, 0, 0.6262], ["Ru", "2c", 0, 0, 0.5]], "relaxed_in": "r²SCAN", "starting_structure": "a calculated one from the Alexandria database"}, "ground_state": {"method": "r²SCAN", "program": "dft", "energy_above_hull_meV_per_atom": 78, "magnetic_order": "ferrimagnetic", "kind_of_order_is_decided_in_this_method": false}, "notes_on_the_results": {"notes": ["At Ru the calculation gives a contact hyperfine field of size 0.1 to 1.6 T.", "By Löwdin's projections, Ru's d orbitals hold 7.52 electrons, and dxy + dx²−y² − (dxz + dyz)/2 − dz² is −0.01, with z along the axis of Vzz. These counts move charge from anions to cations, so they compare only between sites with like neighbours, and to about 0.03 electron. A positive imbalance makes Vzz more positive, but uneven p orbitals, which aren't counted, often outweigh it.", "The remaining notes are on the crystal's structure and ground state.", "The magnetic order is undecided, since the lowest states are too close to rank with confidence. DFT often gives a metal weak moments that the real one lacks, so this one's may not be real.", "In its magnetic order, a distortion shifts atoms by up to 0.03 Å, which is averaged out in the structure that is given."]}, "run_times": {"this_property": ["r²SCAN single point with electric field gradients, with its SCF unconverged, 4 runs (24 atoms, spin-polarised): from 7.2 min to 41 min (both of those: 150 k-points) on 16 vCPUs, summing to 93 min.", "r²SCAN single point with electric field gradients, 2 runs (24 atoms, spin-polarised): 14 min (150 k-points) and 19 min (300 k-points) on 32 vCPUs.", "r²SCAN single point, with its SCF unconverged (24 atoms, 150 k-points, spin-polarised): 14 min on 16 vCPUs (Intel Xeon).", "r²SCAN single point (24 atoms, 150 k-points, spin-polarised): 26 min on 32 vCPUs (Intel Xeon).", "Together these used 60 vCPU-hours."]}}